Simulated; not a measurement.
{"property": "core-level binding energies and their shifts (XPS)", "surface": "bare α-Al₂O₃(0001)", "species": "SiI4 (silicon tetraiodide), after a reaction on the surface. It is split into I3Si (bonded to the surface's Al and O) and I (bonded to the surface's Al). Within the adsorbate 1 I–Si bond opened. Within the slab 3 Al–O bonds opened and 2 Al–O bonds formed.", "structure_from": "r²SCAN+rVV10 in our DFT code relaxed it, after a search with a learned potential. That search was for the whole adsorbate and met this product on the way, so other products may lie lower, and the barrier to it wasn't calculated. In that functional it lies at -2.99 eV from the clean slab and the free adsorbate.", "series": ["Core levels of the products of the adsorption of the compounds SiX4 on bare α-Al₂O₃(0001), changing the ligands", "Core levels of the products of the adsorption of the compounds MI4 on bare α-Al₂O₃(0001), changing the central atom M", "Core levels of the products of the adsorption of SiI4 on bare oxides, changing the oxide", "Core levels of the products of the adsorption of SiI4 on α-Al₂O₃(0001), changing how the surface is ended"], "slab": "The slab was cut from the bulk crystal, with 4 Al–O₃–Al layers, of which the lowest is held. Its back is bare and relaxed. Here its cell has 56 Al, 84 O, Si and 4 I in all, on 1.37 nm², which makes 0.73 of the added species per nm².", "definition": "A binding energy is the energy that takes one electron out of that atom's core shell, with the other electrons relaxed and the nuclei held, as in the main line of an X-ray photoelectron spectrum (XPS). It counts from the clean face's vacuum level, with the substrate's own lines held where they are on the clean face, as spectra are aligned in practice. A measured spectrum counts from the sample's Fermi level, and so lies several eV lower, so it's the distances between the lines here, the substrate's included, that compare with one. A shift is this line less the other, so that a positive one is a higher binding energy. Its initial-state part is the change in the depth of the shell's Kohn–Sham level without a hole, and its final-state part is the rest, which is negative where the hole is better screened. Satellites, multiplets and vibrations are left out.", "method": "Plane-wave PAW DFT in VASP 6.6.1, in r²SCAN, HSE06 and PBEsol, all on that one structure, with a cutoff of 450 eV, real-space projectors, Gaussian smearing of 0.05 eV, the Γ point, and the Coulomb kernel cut off across the vacuum. The PAW files are Al_GW, O, Si_GW and I. Each energy is the difference of two self-consistent total energies, with and without the hole (ΔSCF). The hole is spherical and has no spin, and the rest of the core is frozen. The runs have no spin. The electron leaves the slab. Our own classical correction turns the thin slab, with a hole in every cell, into a thick solid with one hole. It treats the hole as a charge in a layered dielectric (after Komsa and Pasquarello, Phys. Rev. Lett. 110, 095505, 2013), whose permittivity is the slab's own answer to a field in r²SCAN. With a hole the bands' fillings are held, with few or no empty bands, so VASP's warnings of too few bands and of their order are expected. The energy is minimised until a step gains under 3 meV, or for at most 16 steps (twice, if those still gain over 30), in PBEsol from the ground state's orbitals, and then in each other functional from the last one's. That aims at the state which grows out of the ground state, though where the hole pulls an empty level down, electrons can drift into it. Charges are Bader's, from critic2, and count the hole's own. They're only a rough guide to a shift, since a hole makes its atom's basin swell, and the border between two atoms of one element moves easily. So a species' gain of Bader electrons overstates what the hole draws from the slab, most of all where its atom is bonded to the surface. A bond here is a distance within about 0.4 Å of the sum of two covalent radii.", "scale": "The calculation gives only differences, so each functional is made to match one measured line of each element, which no shift depends on: Si 2p3/2 at 107.1 eV in SiH4 gas (our estimate from the 107.3 eV that Ozaki et al., 2016 give for Si 2p, which we take for the doublet's centre); I 3d5/2 at 627.56 eV in HI gas (as given by Beach, 1985); O 1s at 539.9 eV in H2O gas (as given by Ozaki et al., 2016); Al 2p3/2 at 72.7 eV from the Fermi level in aluminium (as given by Preobrajenski et al., 2021), with HSE06 made to match r²SCAN on AlCl3 gas instead. ", "known_errors": "Our lab check was on OH, water and small molecules on oxides, half of them on TiO₂. r²SCAN missed 14 measured shifts between two lines of one element in one sample by 0.30 eV on average, or 11% of their mean size (HSE06 by 0.31 eV and PBEsol by 0.29 eV), and by 1.1 at most, and had the right sign in 14 of the 14 of 0.2 eV or more. It missed 4 distances between lines of unlike elements by 0.34 eV on average, or 0.16% (HSE06 by 0.26 eV and PBEsol by 0.53 eV), and by 0.5 at most. That met our own marks. It had no case like this one, with such a species on this sort of substrate, so these values' errors may be larger. The scale of Al is set in a metallic crystal, and carries over to other materials less well. On such scales r²SCAN's binding energies of gases were off from measurements by -0.1 to +0.1 eV for Sn, -1.2 to -0.3 eV for Ti, -1.1 to -0.3 eV for Cr, +0.3 to +0.4 eV for Fe and +0.2 to +0.9 eV for Co (at most 0.3%), and no other element was tested. A distance between such a line and another element's has that error too, and shifts between like compounds should be surer. On the molecules by which we chose the PAW files, r²SCAN's shifts differed on average from those of all-electron PySCF, whose whole core relaxes, by 0.18 eV for Si (7%; 6 molecules; 0.11 eV in the final-state part alone), 0.05 eV for I (1%; 3 molecules; 0.32 eV in the final-state part alone), 0.03 eV for O (2%; 8 molecules; 0.05 eV in the final-state part alone) and 0.15 eV for Al (6%; 6 molecules; 0.09 eV in the final-state part alone). In tests on a few insulators and semiconductors, a line moved by 0.03 eV on average and 0.16 at most with the holes twice as far apart, at the same coverage (21 holes, in PBEsol); by 0.03 eV on average and 0.10 at most with a thicker slab (9 holes, in PBEsol); by 0.01 eV on average and 0.08 at most with a finer k-mesh (15 holes, in PBEsol); by 0.03 eV on average and 0.13 at most with a cutoff of 600 eV and exact projectors (9 holes, in r²SCAN). Between our thin slabs of one compound, the distance of the substrate's own lines from each other varies by up to about 0.4 eV (0.7 in SrTiO₃). No shift of a surface species from a free molecule was checked against measurements, and such a one also has the error of the face's vacuum level. The lines are for this coverage, and include the field of the species in the other cells. In three PBEsol tests outside metals, a quarter of the coverage moved a line by 0.14 to 0.37 eV, or 14 to 27% of the species' change to the vacuum level. A line also depends on its structure: bonds 0.02 Å shorter moved one molecule's Hf 4f by 0.22 eV.", "not_calculated": "The lines of 1 further sort of atom in or beside the species.", "substrate": {"about": "Its own lines are of a hole on one atom near the clean slab's middle, which is only 3 Å under its outermost atoms, moved by their initial-state shifts to the mean of that element's atoms there.", "binding_energy_eV": {"Al 2p3/2": {"r²SCAN": 78.69, "HSE06": 78.57, "PBEsol": 78.47}, "O 1s": {"r²SCAN": 535.34, "HSE06": 535.24, "PBEsol": 535.46}}, "electronic_permittivity_in_the_slab's_middle_in_r²SCAN": 3.2, "change_of_the_vacuum_level_from_the_clean_face's_in_r²SCAN_eV": 0.18}, "lines": [{"line": "Si 2p3/2", "atom": "Si1", "which_is": "Si in I3Si, bonded to 3 I, and to O of the surface", "atoms_like_it_with_itself": 1, "bond_lengths_ang": {"I": [2.43, 2.55, 2.55], "surface O": [1.56]}, "height_over_the_clean_face's_outermost_heavy_atom_ang": 3.1, "binding_energy_eV": {"r²SCAN": 107.84, "HSE06": 108.0, "PBEsol": 107.7}, "shifts": [{"from": "free SiI4's Si bonded to 4 I", "eV": {"r²SCAN": -0.95, "HSE06": -0.9, "PBEsol": -1.01}, "initial-state_part_in_r²SCAN_eV": -0.39, "final-state_part_in_r²SCAN_eV": -0.56}], "in_r²SCAN": {"bader_charge_without_and_with_the_hole_e": [2.3, 1.31], "species'_gain_of_bader_electrons_with_the_hole": 0.32, "correction_for_the_hole's_images_already_included_eV": 2.64}}, {"line": "I 3d5/2", "atom": "I2", "which_is": "I in I3Si, bonded to Si, and to Al of the surface", "atoms_like_it_with_itself": 2, "bond_lengths_ang": {"Si": [2.55], "surface Al": [2.82]}, "height_over_the_clean_face's_outermost_heavy_atom_ang": 3.0, "binding_energy_eV": {"r²SCAN": 625.98, "HSE06": 626.01, "PBEsol": 625.94}, "shifts": [{"from": "free SiI4's I bonded to Si", "eV": {"r²SCAN": -0.53, "HSE06": -0.52, "PBEsol": -0.57}, "initial-state_part_in_r²SCAN_eV": 0.35, "final-state_part_in_r²SCAN_eV": -0.88}], "in_r²SCAN": {"bader_charge_without_and_with_the_hole_e": [-0.51, 0.07], "species'_gain_of_bader_electrons_with_the_hole": 0.18, "range_of_the_like_atoms'_initial-state_shifts_from_this_one_eV": [0.0, 0.08], "correction_for_the_hole's_images_already_included_eV": 2.61}}, {"line": "I 3d5/2", "atom": "I3", "which_is": "I, bonded to Al of the surface", "atoms_like_it_with_itself": 1, "bond_lengths_ang": {"surface Al": [2.5]}, "height_over_the_clean_face's_outermost_heavy_atom_ang": 3.2, "binding_energy_eV": {"r²SCAN": 624.81, "HSE06": 624.82, "PBEsol": 624.85}, "shifts": [{"from": "free SiI4's I bonded to Si", "eV": {"r²SCAN": -1.7, "HSE06": -1.71, "PBEsol": -1.66}, "initial-state_part_in_r²SCAN_eV": -1.25, "final-state_part_in_r²SCAN_eV": -0.45}], "in_r²SCAN": {"bader_charge_without_and_with_the_hole_e": [-0.76, 0.06], "species'_gain_of_bader_electrons_with_the_hole": 0.16, "correction_for_the_hole's_images_already_included_eV": 2.6}}, {"line": "I 3d5/2", "atom": "I4", "which_is": "I in I3Si, bonded to Si", "atoms_like_it_with_itself": 1, "bond_lengths_ang": {"Si": [2.43]}, "height_over_the_clean_face's_outermost_heavy_atom_ang": 5.4, "binding_energy_eV": {"r²SCAN": 625.75, "HSE06": 625.79, "PBEsol": 625.75}, "shifts": [{"from": "free SiI4's I bonded to Si", "eV": {"r²SCAN": -0.76, "HSE06": -0.74, "PBEsol": -0.76}, "initial-state_part_in_r²SCAN_eV": -0.12, "final-state_part_in_r²SCAN_eV": -0.64}], "in_r²SCAN": {"bader_charge_without_and_with_the_hole_e": [-0.5, 0.14], "species'_gain_of_bader_electrons_with_the_hole": 0.16, "correction_for_the_hole's_images_already_included_eV": 2.77}}, {"line": "O 1s", "atom": "O5", "which_is": "surface O bonded to Al, and to Si of the species", "atoms_like_it_with_itself": 1, "bond_lengths_ang": {"Al": [1.79], "species Si": [1.56]}, "height_over_the_clean_face's_outermost_heavy_atom_ang": 2.1, "binding_energy_eV": {"r²SCAN": 536.42, "HSE06": 536.35, "PBEsol": 536.48}, "shifts": [{"from": "the substrate's own line", "eV": {"r²SCAN": 1.08, "HSE06": 1.11, "PBEsol": 1.02}, "initial-state_part_in_r²SCAN_eV": 1.09, "final-state_part_in_r²SCAN_eV": -0.01}], "in_r²SCAN": {"bader_charge_without_and_with_the_hole_e": [-1.57, -0.9], "correction_for_the_hole's_images_already_included_eV": 2.58}}, {"line": "Al 2p3/2", "atom": "Al6", "which_is": "surface Al bonded to 3 O, and to I of the species", "atoms_like_it_with_itself": 3, "bond_lengths_ang": {"O": [1.71, 1.73, 1.88], "species I": [2.5]}, "height_over_the_clean_face's_outermost_heavy_atom_ang": 0.8, "binding_energy_eV": {"r²SCAN": 78.84, "HSE06": 78.78, "PBEsol": 78.69}, "shifts": [{"from": "the substrate's own line", "eV": {"r²SCAN": 0.15, "HSE06": 0.21, "PBEsol": 0.22}, "initial-state_part_in_r²SCAN_eV": 0.18, "final-state_part_in_r²SCAN_eV": -0.03}], "in_r²SCAN": {"bader_charge_without_and_with_the_hole_e": [2.42, 2.56], "range_of_the_like_atoms'_initial-state_shifts_from_this_one_eV": [-0.2, 0.2], "correction_for_the_hole's_images_already_included_eV": 2.45}}, {"line": "Al 2p3/2", "atom": "Al7", "which_is": "surface Al bonded to 5 O", "atoms_like_it_with_itself": 1, "bond_lengths_ang": {"O": [1.75, 1.77, 1.8, 1.87, 1.92]}, "height_over_the_clean_face's_outermost_heavy_atom_ang": -1.2, "binding_energy_eV": {"r²SCAN": 78.51, "HSE06": 78.42, "PBEsol": 78.32}, "shifts": [{"from": "the substrate's own line", "eV": {"r²SCAN": -0.18, "HSE06": -0.15, "PBEsol": -0.15}, "initial-state_part_in_r²SCAN_eV": -0.25, "final-state_part_in_r²SCAN_eV": 0.07}], "in_r²SCAN": {"bader_charge_without_and_with_the_hole_e": [2.48, 2.92], "correction_for_the_hole's_images_already_included_eV": 2.31}}, {"line": "Al 2p3/2", "atom": "Al8", "which_is": "surface Al bonded to 5 O", "atoms_like_it_with_itself": 1, "bond_lengths_ang": {"O": [1.79, 1.86, 1.87, 1.89, 1.89]}, "height_over_the_clean_face's_outermost_heavy_atom_ang": -1.5, "binding_energy_eV": {"r²SCAN": 79.06, "HSE06": 78.98, "PBEsol": 78.86}, "shifts": [{"from": "the substrate's own line", "eV": {"r²SCAN": 0.37, "HSE06": 0.4, "PBEsol": 0.39}, "initial-state_part_in_r²SCAN_eV": 0.23, "final-state_part_in_r²SCAN_eV": 0.14}], "in_r²SCAN": {"bader_charge_without_and_with_the_hole_e": [2.49, 2.93], "correction_for_the_hole's_images_already_included_eV": 2.29}}, {"line": "O 1s", "atom": "O9", "which_is": "surface O bonded to 4 Al", "atoms_like_it_with_itself": 1, "bond_lengths_ang": {"Al": [1.77, 1.88, 1.9, 2.12]}, "height_over_the_clean_face's_outermost_heavy_atom_ang": 0.0, "binding_energy_eV": {"r²SCAN": 536.36, "HSE06": 536.28, "PBEsol": 536.42}, "shifts": [{"from": "the substrate's own line", "eV": {"r²SCAN": 1.02, "HSE06": 1.04, "PBEsol": 0.96}, "initial-state_part_in_r²SCAN_eV": 0.95, "final-state_part_in_r²SCAN_eV": 0.07}], "in_r²SCAN": {"bader_charge_without_and_with_the_hole_e": [-1.69, -0.98], "correction_for_the_hole's_images_already_included_eV": 2.39}}], "agreement_of_the_functionals": {"shifts_whose_sign_they_agree_on": 9, "shifts_whose_sign_they_disagree_on": 0, "their_mean_span": "0.06 eV, or 8% of the shifts' mean size"}, "clean_face's_top_atoms'_binding_energies_in_r²SCAN_eV": ["Al bonded to 3 O, 0.0 Å deep: 79.04", "O bonded to 3 Al, 0.1 Å deep: 535.48", "Al bonded to 6 O, 1.0 Å deep: 78.19", "Al bonded to 6 O, 1.3 Å deep: 78.65"], "structure": {"about": "In Å, with z along the outward normal. The atoms with lines are numbered, and the rest of the species and the slab's nearest atoms follow.", "cell_ang": [[12.576, 0.0, 0.0], [-6.288, 10.891, 0.0], [0.0, 0.0, 23.0]], "atoms": ["Si1 0.00 0.00 0.00", "I2 -1.39 2.13 -0.10", "I3 6.43 0.21 0.15", "I4 -0.23 -0.64 2.33", "O5 -0.41 -1.17 -0.94", "Al6 6.25 0.30 -2.33", "Al7 -2.30 0.53 -4.25", "Al8 -3.27 -2.28 -4.56", "O9 4.62 0.90 -3.06", "I 2.43 0.78 -0.08", "O 6.14 -1.12 -3.27", "O 7.11 1.52 -3.21", "O -0.92 -0.01 -3.32", "O -2.81 1.88 -3.23", "Al 2.96 1.44 -2.76", "O -2.90 -3.82 -5.41", "Al -0.59 -1.59 -2.68", "O -1.27 1.39 -5.46", "O -2.19 -1.02 -5.38", "O -4.86 -1.72 -5.36", "O -3.81 0.85 -5.31", "O -4.42 -3.01 -3.24", "O -1.92 -2.59 -3.28", "Al 5.66 2.03 -4.17", "Al 4.76 -0.67 -4.49", "Al -2.41 0.41 -6.75", "Al 0.32 0.93 -4.41", "O 3.60 -1.54 -3.26", "Al -1.48 -4.19 -4.05", "O 5.91 0.53 -5.39", "O 5.27 3.52 -3.23", "Al -4.24 2.43 -4.29", "Al -5.97 -2.63 -4.06", "O 4.27 2.45 -5.36"]}, "run_times": ["the ground state of a slab in VASP, in PBEsol and then r²SCAN and then HSE06, with its answer to a field (145 atoms): 2,118 s on 16 vCPUs (AMD EPYC).", "a core hole of a slab in VASP, in PBEsol and then r²SCAN and then HSE06, 9 runs (145 atoms): 890 to 1,379 s each on 16 vCPUs (AMD EPYC, Intel Xeon)."]}